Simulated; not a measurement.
{"formula": "C4H7NO6P2S2", "space_group": "P-1", "property": "relaxed structure and formation energy", "method": {"name": "r²SCAN+rVV10", "program": "dft", "known_error": "On molecular and organic crystals with hydrogen in our tests, none with a Hubbard U, it put 14 formation energies 0.1 eV per atom below their measured enthalpies, and made volumes 5% too small, on average. Its competing phases and elements may have used any of our builds. Put on one zero, their energies agreed within 0.13 meV per atom in nine of ten, but about one magnetic run in fifty ended in another state."}, "notes": ["The hull is built from a list of measured and predicted phases of these elements, in the same method. Most of those were relaxed by a learned potential and then loosely by DFT, which in a few left the potential's cell as it was.", "The formation energy leaves out zero-point energy, which matters with so much hydrogen, and in our tests those of compounds rich in N–H bonds lay 0.06 to 0.19 eV per atom below their measured enthalpies.", "An organic compound can lie far above the hull and still keep, since its bonds change only over high barriers.", "The groups are judged by their atoms' distances, and leave out bonds to metals.", "A label such as C1 counts that element's sites, in the structure's order.", "Our list of phases has no other structure of this formula, so none was compared.", "The gap in r²SCAN+rVV10 is typically 20 to 30% too narrow, by our tests."], "values": {"formation_energy_eV_per_atom": -0.853, "energy_above_hull_meV_per_atom": 165, "cohesive_energy_eV_per_atom": 4.59, "band_gap_eV": 3.04, "gap_is_direct": false, "least_direct_gap_eV": 3.14, "density_g_per_cm3": 2.09, "volume_Å3_per_atom": 10.53, "magnetic_order": "none", "covalent_groups_of_non_metals_per_formula_unit": {"C4H7NO6P2S2": 1}, "dimensions_of_bonding": 1, "is_polar": false, "nearest_neighbours_Å": {"H–O": 1.01, "H–N": 1.05, "C–H": 1.08, "C–N": 1.33, "P–O": 1.5, "C–S": 1.71}, "neighbours": {"C1": "1 H at 1.08 Å, 1 C at 1.35 Å and 1 N at 1.37 Å (C–C–N 113°)", "C2": "1 H at 1.08 Å, 1 C at 1.35 Å and 1 S at 1.72 Å (C–C–S 111°)", "C3": "1 H at 1.10 Å, 2 P at 1.82 and 1.83 Å and 1 S at 1.83 Å", "C4": "1 N at 1.33 Å and 2 S at 1.71 and 1.72 Å", "H1 and H7": "1 O at 1.01 to 1.03 Å, facing 1 O at 1.51 to 1.57 Å (O–H···O 175 to 180°)", "H2, H4 and H5": "1 C at 1.08 to 1.10 Å", "H3": "1 N at 1.05 Å, facing 1 O at 1.63 Å (N–H···O 156°)", "H6": "2 O at 1.06 and 1.39 Å (176° apart)", "P1 and P2": "3 O at 1.50 to 1.57 Å and 1 C at 1.82 to 1.83 Å", "O1 and O6": "1 P at 1.50 to 1.51 Å", "O2, O4 and O5": "1 H at 1.01 to 1.06 Å and 1 P at 1.55 to 1.57 Å", "O3": "1 H at 1.39 Å and 1 P at 1.50 Å", "N": "1 H at 1.05 Å and 2 C at 1.33 and 1.37 Å (C–N–C 115°)", "S1 and S2": "2 C at 1.71 to 1.83 Å (91 to 102° apart)"}, "lowest_mixture_of_other_formulas": [{"formula": "NH4(H3PO4)(H2PO4)", "space_group": "P2_1/c", "share_of_atoms": 0.455, "formation_energy_eV_per_atom": -1.438, "structure_is_from": "the Materials Project"}, {"formula": "C", "share_of_atoms": 0.182}, {"formula": "(NH4)2P2S6", "space_group": "I222", "share_of_atoms": 0.136, "formation_energy_eV_per_atom": -0.406, "structure_is_from": "our own calculations"}, {"formula": "HPO3", "space_group": "Pbcm", "share_of_atoms": 0.114, "formation_energy_eV_per_atom": -1.918, "structure_is_from": "our own calculations"}, {"formula": "(NH4)4P4O12", "space_group": "Cmce", "share_of_atoms": 0.068, "formation_energy_eV_per_atom": -1.334, "structure_is_from": "the Materials Project"}, {"formula": "S", "share_of_atoms": 0.045}], "energy_above_that_mixture_meV_per_atom": 165}, "measured": ["Measured at 193 K: a = 7.325 Å, b = 7.766 Å, c = 8.972 Å, α = 68.24°, β = 85.37° and γ = 82.61° (Journal of the American Chemical Society, 2006; COD 4111051). The relaxed volume is 1.4% smaller. In the measured cell, the relaxed fractional coordinates put every atom but H within 0.06 Å of its measured place, and every H within 0.25 Å. A measured place of H is often rough, above all where it was found with X-rays, which hardly see H and put it too near the atom that it is bonded to.", "Measured: volume 10.68 Å³/atom (193 K, diffraction)."], "structure": {"cell": {"a": 7.29, "b": 7.718, "c": 8.952, "alpha": 68.11, "beta": 85.3, "gamma": 82.59}, "sites": [["C", "2i", 0.1895, 0.0154, 0.3771], ["C", "2i", 0.2431, 0.8588, 0.5038], ["C", "2i", 0.2614, 0.252, 0.8128], ["C", "2i", 0.2633, 0.1497, 0.5481], ["H", "2i", 0.0167, 0.6691, 0.9051], ["H", "2i", 0.1382, 0.0241, 0.2646], ["H", "2i", 0.1408, 0.3063, 0.3252], ["H", "2i", 0.2404, 0.7147, 0.5165], ["H", "2i", 0.2752, 0.0982, 0.8639], ["H", "2i", 0.2654, 0.7834, 0.1605], ["H", "2i", 0.4279, 0.3721, 0.1237], ["P", "2i", 0.0223, 0.3396, 0.8475], ["P", "2i", 0.4463, 0.3215, 0.896], ["O", "2i", 0.0136, 0.5509, 0.7964], ["O", "2i", 0.0208, 0.7546, 0.9666], ["O", "2i", 0.0973, 0.7326, 0.2408], ["O", "2i", 0.3702, 0.297, 0.0694], ["O", "2i", 0.3892, 0.8299, 0.0945], ["O", "2i", 0.4881, 0.518, 0.7956], ["N", "2i", 0.2006, 0.1766, 0.405], ["S", "2i", 0.3109, 0.3357, 0.5955], ["S", "2i", 0.3123, 0.9154, 0.6573]], "relaxed_in": "r²SCAN+rVV10", "before_relaxation": {"source": "a measured one from the Crystallography Open Database", "space_group": "P-1", "cell": {"a": 7.325, "b": 7.766, "c": 8.972, "alpha": 68.24, "beta": 85.37, "gamma": 82.61}, "sites": [["C", "2i", 0.1912, 0.0168, 0.3793], ["C", "2i", 0.2452, 0.8639, 0.5044], ["C", "2i", 0.2624, 0.2545, 0.8129], ["C", "2i", 0.2632, 0.1521, 0.5489], ["H", "2i", 0.015, 0.681, 0.917], ["H", "2i", 0.1508, 0.0146, 0.2821], ["H", "2i", 0.162, 0.282, 0.344], ["H", "2i", 0.2462, 0.74, 0.508], ["H", "2i", 0.2726, 0.1152, 0.8538], ["H", "2i", 0.294, 0.787, 0.149], ["H", "2i", 0.426, 0.355, 0.112], ["P", "2i", 0.0252, 0.339, 0.8493], ["P", "2i", 0.4471, 0.3222, 0.8961], ["O", "2i", 0.0119, 0.5481, 0.7955], ["O", "2i", 0.0147, 0.7521, 0.966], ["O", "2i", 0.0934, 0.738, 0.235], ["O", "2i", 0.3773, 0.2983, 0.0681], ["O", "2i", 0.3905, 0.8242, 0.0999], ["O", "2i", 0.4847, 0.5186, 0.7955], ["N", "2i", 0.2008, 0.1783, 0.4078], ["S", "2i", 0.3091, 0.3377, 0.5967], ["S", "2i", 0.3125, 0.9211, 0.6575]]}}, "notes_on_the_results": {"notes": ["DFT reaches this structure both by itself and after a learned potential has taken the relaxation's first steps. No distortion of lower symmetry was looked for, except any that an order of spins or orbitals brings, so the crystal may be unstable against one.", "The strongest bonds, judged by their lengths, form chains, and the shortest contact between those is H–O at 1.51 Å. Between atoms other than H it is O–O at 2.54 Å.", "The formation energy is relative to graphite, H₂ molecules, black P (measured enthalpies usually start from red P or else from white P, which lies higher), O₂ molecules, N₂ molecules and orthorhombic S₈.", "The relaxed crystal is itself among the listed phases, and the Materials Project or the COD lists a sample in its space group.", "No moments survive from a start with parallel spins.", "The band gap is indirect, from the zone-boundary point k = (0.5, 0, 0.5) to the zone-boundary point k = (0, 0.5, 0). The least direct gap lies at a point near k = (0.19, 0.27, 0.19). Here k is in the reciprocal axes of the conventional cell."]}, "run_times": {"relaxation_and_ground_state": ["The learned potential PET-MAD, first guess at the structure, which DFT may not use (44 atoms): 24 s on 4 vCPUs (AMD EPYC).", "r²SCAN+rVV10 single point, 2 runs (44 atoms, spin-polarised): 13 s (3×3×3 k-mesh) and 13 s (24 k-points) on 16 vCPUs (AMD EPYC).", "r²SCAN+rVV10 relaxation, 4 runs (44 atoms): from 18 s (18 k-points, 10 steps) to 40 s (3×3×3 k-mesh, 13 steps) on 16 vCPUs (AMD EPYC), summing to 95 s.", "r²SCAN+rVV10 single point with band energies, 3 runs (44 atoms, 24 k-points): from 10 s (bands at 60 k-points) to 19 s (bands at 108 k-points) on 16 vCPUs (AMD EPYC), summing to 40 s.", "Together these used 45 vCPU-minutes."]}}